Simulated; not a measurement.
{"formula": "BaO2", "space_group": "I4/mmm", "property": "relaxed structure and ground state", "method": {"name": "PBE+D3", "program": "dft", "in_general": "The crystal is relaxed with density functional theory in a plane-wave PAW code, using PBE+D3, with spin. That is PBE, a GGA functional, with the D3(BJ) correction for dispersion forces. DFT starts from a learned potential's guess (PET-MAD or PET-OMat) where that lies near the starting structure, and from the starting structure too where the guess goes far. A few collinear magnetic orders are tried wherever a moment survives, and the relaxation keeps the starting symmetry unless such an order lowers it. All this is at 0 K, for perfectly ordered crystals, without zero-point energy, spin–orbit coupling or a Hubbard U."}, "values": {"volume_Å3_per_atom": 16.55, "density_g_per_cm3": 5.66, "formation_energy_eV_per_atom": -1.991, "band_gap_eV": 2.3, "least_direct_gap_eV": 2.3, "magnetic_order": "none"}, "structure": {"cell": {"a": 3.808, "c": 6.847}, "sites": [["Ba", "2a", 0, 0, 0], ["O", "4e", 0, 0, 0.3913]], "relaxed_in": "PBE+D3", "starting_structure": "a measured one from the Crystallography Open Database", "before_relaxation": {"space_group": "I4/mmm", "cell": {"a": 3.811, "c": 6.822}, "sites": [["Ba", "2a", 0, 0, 0], ["O", "4e", 0, 0, 0.391]]}}, "measured": ["Measured at an unlisted temperature: a = 3.811 Å and c = 6.822 Å (Wong-Ng and Roth, Physica C Superconductivity, 1994; COD 9013413). The relaxed volume is 0.2% larger. In the measured cell, the relaxed fractional coordinates put every atom within 0.01 Å of its measured place."], "notes_on_the_results": {"notes": ["Relaxed BaO₂: space group I4/mmm, 3 atoms in the primitive cell, 16.55 Å³ per atom, 5.66 g/cm³", "Neighbours: Ba has 10 O (2 at 2.68 and 8 at 2.79 Å). O has 1 O at 1.49 Å and 5 Ba (1 at 2.68 and 4 at 2.79 Å). The shortest Ba–Ba distance is 3.81 Å.", "Formation energy: −1.991 eV per atom, from bcc Ba (space group Im-3m) and O₂ molecules.", "Magnetism: no moments survive from a start with parallel spins.", "Band gap (PBE+D3): 2.30 eV, direct, at the zone-boundary point k = (0, 0, 1). Here k is in the reciprocal axes of the conventional cell."]}, "run_times": {"this_calculation": ["The learned potential PET-MAD, first guess at the structure, which DFT may not use (3 atoms): 10 s on 4 vCPUs (AMD EPYC).", "PBE+D3 single point, 2 runs (3 atoms): 2 s (200 k-points, spin-polarised) and 2 s (800 k-points) on 4 vCPUs (Intel Xeon).", "PBE+D3 relaxation (3 atoms, 200 k-points, 5 steps): 3 s on 4 vCPUs (Intel Xeon).", "PBE+D3 single point with band energies, 2 runs (3 atoms, 200 k-points): 1 s (bands at 3 k-points) and 2 s (bands at 105 k-points) on 4 vCPUs (Intel Xeon).", "s-dftd3, D3 dispersion energies at several volumes (3 atoms): 2 s on 4 vCPUs (AMD EPYC).", "Together these used 88 vCPU-seconds."]}}